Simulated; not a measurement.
{"material": "Ni₃Al₄ with Ag on 5 of 24 Ni sites and Ga on 16 of 32 Al sites", "family": "alloyed compounds of solder joints and wire bonds", "design": {"compound": "Ni3Al4", "pad_additive": "Ag", "pad_percent": 20, "solder_additive": "Ga", "solder_percent": 50}, "formula": "Ni19Ag5Al16Ga16", "started_from": "a structure of the plain compound from a list of calculated crystals, which a learned potential may have relaxed", "space_group_of_that_start": "Ia-3d", "method": "r²SCAN, at 0 K, with the cell and atoms relaxed and without spin–orbit coupling", "check_against_measurements": {"summary": "For plain compounds the change of volume passed its check against diffraction, where differences between two missed by 1.6 percentage points (root mean square, 106 crystals), or 2.1 for those of Fe and Co (19). So did an additive's effect on it in alloys without Fe or Co, missing by 0.8 in 10 series. The heat was compared with calorimetry on 52 crystals, and on 11 additions, whose effects it missed by 3.7 kJ for each mole of atoms, against a bar of 2.5, and the energy above rivals is unchecked.", "properties": {"change of volume": {"bar": "missed, with an error in an additive's effect of 1.01 percentage points in alloys with Fe or Co, the only ones that missed, against a bar of 1 and 1.7 for predicting no change", "least_change_taken_as_resolved": "2.2 percentage points"}, "heat of reaction": {"bar": "missed, with an error in a change of 11 kJ for each mole of atoms, against a bar of 8 and 27 for predicting no change", "least_change_taken_as_resolved": "11.1 kJ/mol of atoms"}}}, "warnings": "The compound is in the lowest of the ordered structures that were tried, which isn't always the one that is known, and it may form only when hot or under pressure. Most measured compounds of Cu, Ni, Fe and Co give out more heat than is calculated, so a positive heat needn't mean that one doesn't form. The rivals are the elements and a list of binary compounds, calculated in the same way, with no solid solutions or ternary compounds. Phonons aren't tested.", "volume_change_on_forming_from_the_solid_elements_percent": -8.74, "heat_of_formation_kJ_per_mole_of_atoms": -38.09, "energy_above_its_rivals_kJ_per_mole_of_atoms": 6.84, "rivals_lowest_mixture_by_shares_of_the_atoms": {"Ga": 0.018, "Ag2Ga": 0.134, "Ni2Al3": 0.476, "Ni2Ga3": 0.372}, "largest_move_of_an_atom_on_relaxing_angstrom": 0.39, "largest_strain_of_the_cells_shape_percent": 0.8, "passes_the_test_of_stability": false, "test_of_stability": "On relaxing, no atom moves by over 0.6 Å and the cell's shape strains by at most 12%. The crystal also lies at most 5 kJ for each mole of atoms above its rivals, or, if the compound without additives already lies above its own rivals, at most 5 kJ more than that.", "volume_cubic_angstrom_per_atom": 13.817, "density_g_per_cm3": 6.871, "structure_before_relaxing": {"cell_angstrom": [[5.7875, -8.1848, 0.0], [5.7875, 8.1848, 0.0], [-5.7875, 0.0, 8.1848]], "symbols": ["Al", "Al", "Al", "Al", "Al", "Al", "Ga", "Ga", "Ga", "Al", "Ga", "Ga", "Al", "Al", "Ga", "Ga", "Al", "Al", "Al", "Ga", "Ga", "Al", "Ga", "Ga", "Al", "Ga", "Ga", "Ga", "Al", "Al", "Ga", "Ga", "Ni", "Ni", "Ag", "Ni", "Ni", "Ni", "Ag", "Ag", "Ni", "Ni", "Ni", "Ni", "Ni", "Ag", "Ni", "Ni", "Ni", "Ni", "Ni", "Ni", "Ni", "Ni", "Ag", "Ni"], "fractional_positions": [[0.5, 0.0, 0.75], [0.0, 0.5, 0.25], [0.5, 0.0, 0.25], [0.0, -0.0, 0.75], [0.0, 0.5, 0.75], [-0.0, -0.0, 0.25], [0.5, 0.5, 0.25], [0.5, 0.5, 0.75], [0.50859, 0.25859, 0.0], [0.99141, 0.75, 0.49141], [0.50859, 0.25, 0.50859], [0.25, 0.24141, 0.74141], [0.75, 0.25859, 0.25859], [0.75859, 0.00859, 0.5], [0.75, 0.49141, 0.49141], [0.75859, 0.75, 0.25859], [0.25, 0.00859, 0.50859], [0.74141, 0.25, 0.74141], [0.99141, 0.24141, 0.5], [0.74141, 0.49141, 0.0], [0.49141, 0.74141, 0.5], [0.00859, 0.25, 0.00859], [0.49141, 0.75, 0.99141], [0.75, 0.75859, 0.75859], [0.25, 0.74141, 0.24141], [0.24141, 0.99141, -0.0], [0.25, 0.50859, 0.00859], [0.24141, 0.25, 0.24141], [0.75, 0.99141, 0.99141], [0.25859, 0.75, 0.75859], [0.00859, 0.75859, 0.0], [0.25859, 0.50859, 0.5], [0.99372, 0.74372, 0.73744], [0.24372, 0.48743, 0.74372], [0.25628, 0.25, 0.99372], [0.98743, 0.49372, 0.99372], [0.75, 0.00628, 0.74372], [0.24372, 0.75628, 0.5], [0.50628, 0.49372, 0.5], [0.75, 0.74372, 0.00628], [0.50628, 0.01257, 0.00628], [0.99372, 0.25, 0.25628], [0.51257, 0.75628, 0.25628], [0.25628, 0.00628, 0.26256], [0.00628, 0.25628, 0.76257], [0.75628, 0.51257, 0.75628], [0.74372, 0.75, 0.50628], [0.01257, 0.50628, 0.50628], [0.25, 0.99372, 0.75628], [0.75628, 0.24372, 0.0], [0.49372, 0.50628, 0.0], [0.25, 0.25628, 0.49372], [0.49372, 0.98743, 0.49372], [0.00628, 0.75, 0.24372], [0.48743, 0.24372, 0.24372], [0.74372, 0.99372, 0.23743]]}, "structure_after_relaxing": {"cell_angstrom": [[5.8258, -8.1729, 0.0114], [5.8258, 8.1729, 0.0114], [-5.8096, 0.0, 8.1143]], "symbols": ["Al", "Al", "Al", "Al", "Al", "Al", "Ga", "Ga", "Ga", "Al", "Ga", "Ga", "Al", "Al", "Ga", "Ga", "Al", "Al", "Al", "Ga", "Ga", "Al", "Ga", "Ga", "Al", "Ga", "Ga", "Ga", "Al", "Al", "Ga", "Ga", "Ni", "Ni", "Ag", "Ni", "Ni", "Ni", "Ag", "Ag", "Ni", "Ni", "Ni", "Ni", "Ni", "Ag", "Ni", "Ni", "Ni", "Ni", "Ni", "Ni", "Ni", "Ni", "Ag", "Ni"], "fractional_positions": [[0.49964, -0.00638, 0.74718], [0.00638, 0.50036, 0.25282], [0.49796, -0.00851, 0.25036], [-0.00312, -0.00181, 0.73175], [0.00851, 0.50204, 0.74964], [0.00181, 0.00312, 0.26825], [0.5283, 0.52376, 0.25138], [0.47624, 0.4717, 0.74862], [0.50479, 0.24977, -0.03796], [1.00152, 0.75271, 0.49488], [0.49581, 0.2289, 0.52193], [0.22599, 0.22164, 0.7138], [0.75571, 0.25425, 0.25497], [0.75627, 0.01338, 0.50078], [0.7711, 0.50419, 0.47807], [0.77836, 0.77401, 0.2862], [0.24729, -0.00152, 0.50512], [0.74575, 0.24429, 0.74503], [0.98662, 0.24373, 0.49922], [0.75023, 0.49521, 0.03796], [0.49207, 0.74853, 0.50093], [-0.00419, 0.25073, 0.00394], [0.47405, 0.75361, 0.99063], [0.78939, 0.80159, 0.78262], [0.25182, 0.74161, 0.24898], [0.23911, 0.96537, -0.0105], [0.24639, 0.52595, 0.00937], [0.19841, 0.21061, 0.21738], [0.74927, 1.00419, 0.99606], [0.25839, 0.74818, 0.75102], [0.03463, 0.76089, 0.0105], [0.25147, 0.50793, 0.49907], [0.9962, 0.7446, 0.73587], [0.24062, 0.48707, 0.74534], [0.25747, 0.25795, 0.99926], [0.98599, 0.49498, 0.9956], [0.75107, 0.00968, 0.74399], [0.24605, 0.75395, 0.5], [0.50506, 0.49494, 0.5], [0.74205, 0.74253, 0.00074], [0.50502, 0.01401, 0.0044], [0.99032, 0.24893, 0.25601], [0.51293, 0.75938, 0.25466], [0.2554, 0.0038, 0.26413], [0.00515, 0.25836, 0.76128], [0.75477, 0.51129, 0.75381], [0.74769, 0.75555, 0.51219], [0.01541, 0.50501, 0.50552], [0.25012, 0.99239, 0.75424], [0.755, 0.245, -0.0], [0.4903, 0.5097, -0.0], [0.24445, 0.25231, 0.48781], [0.49499, 0.98459, 0.49448], [0.00761, 0.74988, 0.24576], [0.48871, 0.24523, 0.24619], [0.74164, 0.99485, 0.23872]]}, "additives_sites": "One ordered arrangement, the lowest that the learned potential PET-MAD found on relaxing candidates. It also gave the starting volume.", "run_times": ["search of arrangements with the learned potential PET-MAD (56 atoms): 1,309 s on 16 vCPUs (Intel Xeon).", "r²SCAN relaxation of the cell, 2 runs (56 atoms): 874 to 1,946 s each on 60 vCPUs (AMD EPYC, Intel Xeon).", "r²SCAN bands in the DFT code (56 atoms): 243 s on 60 vCPUs (AMD EPYC)."]}